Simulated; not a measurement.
{"formula": "LaNi2Zn10", "space_group": "Fmmm", "property": "optical response and colour of a metal", "method": {"name": "r²SCAN", "program": "dft", "known_error": "In our tests on 21 metals, its reflectance near 633 nm missed the measured one by 4 percentage points in the median, but by 19 to 28 in copper, TiN and AuAl₂, and in an earlier test by 38 in VN."}, "notes": ["The spectrum is that of independent particles, without local fields or spin–orbit coupling. The free electrons' damping isn't calculated, but taken as 0.1 eV. The transitions between bands are smeared by 0.1 eV, and their lifetimes, which would smooth peaks and dips, are left out.", "A reflectance is a flat surface's at normal incidence, and the colour is that of its mirror reflection in daylight. They and ε are means over polarisations. The film is free-standing and has that mean ε, and the sunlight is AM1.5G. The sphere is far smaller than the wavelength, and a value for a range is a mean over photon energy. The dip is the lowest clear local minimum from 390 to 750 nm, and its place is only rough.", "r²SCAN misplaces the f levels of La, so the transitions from or to them are unreliable.", "The lowest plasmon is taken as the first energy at which ε₁ rises through zero with an ε₂ under 2, or under 5 if that zero is sharp. The strongest peak of energy loss can lie far higher. Over 8 eV ε₁ often grazes zero, so the plasmon can be many eV wide, and another zero could have counted. Its energy hasn't been tested against measurement."], "values": {"unscreened_plasma_energy_of_free_electrons_eV": 4.42, "least_unscreened_plasma_energy_over_polarisations_eV": 4.36, "polarisation_of_plasmon_and_onset": "none, as they are those of the mean ε", "lowest_plasmon_eV": 12.76, "interband_onset_eV": null, "reflectance_percent": {"450 nm": 64, "550 nm": 63, "633 nm": 62, "650 nm": 62}, "permittivity_at_633_nm": {"ε1": -6.2, "ε2": 24}, "dip_in_reflectance": {"wavelength_nm": 620, "reflectance_percent": 62}, "interband_ε2": {"0.5 eV": 138, "0.75 eV": 64, "1 eV": 40, "1.25 eV": 28, "1.5 eV": 25, "2 eV": 24, "3 eV": 12, "5 eV": 6.9}, "plasmonic_quality_−ε1/ε2_at_633_nm": 0.26, "colour_CIELAB": {"L*": 84, "a*": -2, "b*": 0, "C*": 2}, "sunlight_absorbed_by_an_opaque_piece_percent": 32, "daylight_through_a_10_nm_film_percent": 18, "width_of_hyperbolic_range_eV": 0.0, "absorption_of_a_small_sphere_in_water_um2_per_um3": {"400 to 700 nm": 14, "700 to 1350 nm": 4.3}, "mean_interband_ε2_from_800_to_2500_nm": 51}, "structure": {"cell": {"a": 4.97, "b": 12.435, "c": 12.675}, "sites": [["La", "4a", 0, 0, 0], ["Ni", "8d", 0.25, 0, 0.25], ["Zn", "8e", 0.25, 0.25, 0], ["Zn", "16m", 0, 0.1093, 0.381], ["Zn", "16m", 0, 0.1684, 0.1823]], "relaxed_in": "r²SCAN", "starting_structure": "a calculated one from the Alexandria database"}, "ground_state": {"method": "r²SCAN", "program": "dft", "energy_above_hull_meV_per_atom": 69, "magnetic_order": "none"}, "notes_on_the_results": {"notes": ["The free electrons' plasma energy is 4.42 eV (4.5 along a, 4.4 along b and 4.4 along c). With the transitions between bands, the lowest plasmon lies at 12.76 eV, where the mean ε₁ rises through zero and ε₂, with the free electrons' part, is 0.84.", "The mean ε₂ of the transitions between bands is already over 1 at 0.3 eV, the lowest energy that is looked at, so no onset is given. A clear window, in which it stays under 1 just above the plasmon, is looked for only where the plasmon lies under 5 eV.", "At 633 nm, depending on the polarisation, it reflects 61% along a, 65% along b and 60% along c, a contrast of 5 points.", "The absorption of a small sphere of it in water has no strong, clear peak between 0.5 and 5 eV, but rises to 75 μm² per μm³ by 5 eV. The sphere's plasmon needs ε₁ near −3.5 and a small ε₂."]}, "run_times": {"this_property": ["r²SCAN single point with independent-particle optics (13 atoms, 375 k-points, 168 bands, k·p interpolation between the k-points): 4.9 min on 4 vCPUs (Intel Xeon)."]}}